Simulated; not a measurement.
{"formula": "CuCrHfS4", "space_group": "Imma", "property": "electric field gradients and quadrupole couplings", "method": {"name": "r²SCAN", "program": "dft", "known_error": "In our tests on 74 crystals, none a known magnet or with a U, 83 quadrupole couplings lay typically 10% from the measured ones, but small ones can be far off, and in four salts with nearly degenerate d orbitals Fe's Mössbauer splittings were mostly 1.6 to 3 times too large."}, "notes": ["The gradients are for atoms at rest. Vzz is the tensor's principal value of largest size. A coupling is the size of eQVzz/h, for the isotope's tabulated quadrupole moment Q (Stone, IAEA, INDC(NDS)-0833, 2021). A site's number counts its element's sites in the structure's order.", "Spin–orbit coupling is left out, which can move the gradients at and beside Hf. In our tests it moved some heavy elements' by next to nothing, and Bi's in Bi₂Se₃ by over half.", "The gradients are those of the magnetic state, whose order, uneven filling of the orbitals or slight distortion can give a site a gradient or an asymmetry that the structure's symmetry forbids. Where it makes a site's atoms differ, the largest is given. An NQR line leaves out the hyperfine field of that order, which would split it.", "The remaining notes are on the crystal's structure and ground state.", "r²SCAN can choose the wrong magnetic order, or give one to a crystal that really has none."], "caution": "Some of these results are doubtful; see the notes after them.", "structure": {"cell": {"a": 7.184, "b": 7.208, "c": 10.077}, "sites": [["Cu", "4e", 0, 0.25, 0.6302], ["Cr", "4c", 0.25, 0.25, 0.25], ["Hf", "4a", 0, 0, 0], ["S", "8h", 0, 0.0201, 0.2507], ["S", "8i", 0.2473, 0.25, 0.0075]], "relaxed_in": "r²SCAN", "starting_structure": "a calculated one from the Materials Project"}, "values": {"sites": {"Cu": {"Vzz_1e21_V_per_m2": -2.15, "asymmetry": 0.77, "Vzz_axis": "along b", "isotope": "63Cu", "quadrupole_coupling_size_MHz": 11.5, "highest_NQR_line_MHz": 6.27}, "Cr": {"Vzz_1e21_V_per_m2": -1.16, "asymmetry": 0.71, "isotope": "53Cr", "quadrupole_coupling_size_MHz": 4.21, "highest_NQR_line_MHz": 2.28}, "Hf": {"Vzz_1e21_V_per_m2": 3.68, "asymmetry": 0.2, "isotope": "177Hf", "quadrupole_coupling_size_MHz": 300, "highest_NQR_line_MHz": 64.0}, "S1": {"Vzz_1e21_V_per_m2": -4.72, "asymmetry": 0.16, "isotope": "33S", "quadrupole_coupling_size_MHz": 7.92, "highest_NQR_line_MHz": 3.98}, "S2": {"Vzz_1e21_V_per_m2": 3.74, "asymmetry": 0.8, "isotope": "33S", "quadrupole_coupling_size_MHz": 6.27, "highest_NQR_line_MHz": 3.45}}}, "ground_state": {"method": "r²SCAN", "program": "dft", "energy_above_hull_meV_per_atom": 0, "magnetic_order": "antiferromagnetic"}, "notes_on_the_results": {"notes": ["By Löwdin's projections, Cu's d orbitals hold 9.76 electrons, and dxy + dx²−y² − (dxz + dyz)/2 − dz² is −0.01, with z along the axis of Vzz. These counts move charge from anions to cations, so they compare only between sites with like neighbours, and to about 0.03 electron. A positive imbalance makes Vzz more positive, but uneven p orbitals, which aren't counted, often outweigh it.", "Where the asymmetry is near 1, Vzz's sign and axis say little.", "The remaining notes are on the crystal's structure and ground state.", "The crystal's relaxation began in space group Ima2 with 14 atoms in the primitive cell, and ended within 0.03 Å of the higher symmetry of space group Imma.", "Without a U, the gap in r²SCAN of a compound with moments on an open d shell can be several times too narrow."]}, "run_times": {"this_property": ["r²SCAN single point with electric field gradients (28 atoms, 72 k-points, spin-polarised): 80 s on 16 vCPUs (AMD EPYC).", "r²SCAN single point (28 atoms, 72 k-points, spin-polarised): 1.7 min on 16 vCPUs (AMD EPYC).", "Together these used 49 vCPU-minutes."]}}